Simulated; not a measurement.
{"formula": "Sc3MgHf2", "space_group": "P4/mmm", "property": "relaxed structure and formation energy", "method": {"name": "r²SCAN", "program": "dft", "known_error": "On alloys and other crystals with few anions or none in our tests, it missed measured formation enthalpies by 0.05 eV per atom and volumes by 1.5% on average. Its competing phases and elements may have used any of our builds. Put on one zero, their energies agreed within 0.13 meV per atom in nine of ten, but about one magnetic run in fifty ended in another state."}, "notes": ["A learned potential took the relaxation's first steps, and DFT finished it. No distortion of lower symmetry was looked for, except any that an order of spins or orbitals brings, so the crystal may be unstable against one.", "The values with spin–orbit coupling rest on a further run, with no atom moved. All the others leave it out.", "The hull is built from a list of measured and predicted phases of these elements, in the same method. Most of those were relaxed by a learned potential and then loosely by DFT, which in a few left the potential's cell as it was.", "In our tests the cohesive energies of 22 transition metals missed by 0.4 eV per atom on average, and a compound carries its elements' errors in proportion.", "The states at the Fermi level are averaged over about 0.1 eV.", "A label such as Sc1 counts that element's sites, in the structure's order.", "The formation energy is relative to hcp Sc (ferromagnetic in r²SCAN, unlike the real metal; the moments lower that metal by about 40 meV per Sc atom), hcp Mg and hcp Hf.", "Our list of phases has no other structure of this formula, so none was compared."], "structure": {"cell": {"a": 3.218, "c": 13.568}, "sites": [["Sc", "1a", 0, 0, 0], ["Sc", "2g", 0, 0, 0.3288], ["Mg", "1d", 0.5, 0.5, 0.5], ["Hf", "2h", 0.5, 0.5, 0.1711]], "relaxed_in": "r²SCAN", "before_relaxation": {"source": "a calculated one from the Alexandria database", "space_group": "P4/mmm", "cell": {"a": 3.208, "c": 13.562}, "sites": [["Sc", "1a", 0, 0, 0], ["Sc", "2g", 0, 0, 0.3277], ["Mg", "1d", 0.5, 0.5, 0.5], ["Hf", "2h", 0.5, 0.5, 0.1703]]}}, "values": {"formation_energy_eV_per_atom": 0.022, "energy_above_hull_meV_per_atom": 38, "cohesive_energy_eV_per_atom": 4.4, "band_gap_eV": 0.0, "states_at_fermi_level_per_eV_per_atom": 1.03, "unenhanced_sommerfeld_coefficient_mJ_per_K2_per_mol_of_atoms": 2.42, "density_g_per_cm3": 6.1, "volume_Å3_per_atom": 23.42, "magnetic_order": "none", "formation_energy_with_spin_orbit_eV_per_atom": 0.017, "band_gap_with_spin_orbit_eV": 0.0, "states_at_fermi_level_with_spin_orbit_per_eV_per_atom": 0.99, "dimensions_of_bonding": 3, "is_polar": false, "nearest_neighbours_Å": {"Sc–Hf": 3.12, "Mg–Mg": 3.22, "Sc–Sc": 3.22}, "neighbours": {"Sc1": "4 Sc at 3.22 Å and 8 Hf at 3.25 Å [cuboctahedron]", "Sc2": "4 Hf at 3.12 Å, 4 Sc at 3.22 Å and 4 Mg at 3.25 Å [cuboctahedron]", "Mg": "4 Mg at 3.22 Å and 8 Sc at 3.25 Å [cuboctahedron]", "Hf": "8 Sc (4 at 3.12 and 4 at 3.25 Å) and 4 Hf at 3.22 Å [cuboctahedron]"}, "lowest_mixture_of_other_formulas": [{"formula": "ScHf5", "space_group": "P-62m", "share_of_atoms": 0.4, "formation_energy_eV_per_atom": -0.006, "structure_is_from": "the Materials Project"}, {"formula": "Sc4Mg3", "space_group": "I4/mmm", "share_of_atoms": 0.389, "formation_energy_eV_per_atom": -0.036, "structure_is_from": "Alexandria"}, {"formula": "Sc", "share_of_atoms": 0.211}], "energy_above_that_mixture_meV_per_atom": 38}, "notes_on_the_results": {"notes": ["No lower state came from starting with parallel or opposed spins."]}, "run_times": {"relaxation_and_ground_state": ["The learned potential PET-MAD, first guess at the structure, which DFT may not use (6 atoms): 14 s on 4 vCPUs (AMD EPYC).", "r²SCAN single point, 16 runs: from 8 s (6 atoms, 256 k-points, light settings) to 34 s (12 atoms, 128 k-points, spin-polarised, light settings) on 4 vCPUs (AMD EPYC), summing to 5.5 min.", "r²SCAN relaxation (6 atoms, 288 k-points, 5 steps): 19 s on 4 vCPUs (AMD EPYC).", "r²SCAN single point with band energies (6 atoms, 288 k-points, bands at 169 k-points): 24 s on 4 vCPUs (AMD EPYC).", "r²SCAN single point with density of states (6 atoms, 243 k-points, 1,944-point k-mesh for the density of states): 16 s on 4 vCPUs (AMD EPYC).", "r²SCAN+SOC single point with density of states (6 atoms, 243 k-points, 1,944-point k-mesh for the density of states): 21 s on 16 vCPUs (AMD EPYC).", "Together these used 32 vCPU-minutes."]}}